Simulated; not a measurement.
{"formula": "Ba6Y2W3O18", "space_group": "R-3m", "property": "Seebeck coefficient against doping and temperature", "of": {"carriers": "electrons"}, "method": {"name": "Boltzmann equation at a constant relaxation time, on r²SCAN's bands with spin–orbit coupling", "program": "The DFT code and BoltzTraP2 26.3.1", "known_error": "In our only tests with gaps over 1 eV in r²SCAN, on three oxides and TiCoSb, whose gaps reach 2.2 eV, it fell short of all 14 measured coefficients, typically by a third. Our checks add no k-points between the lines that a note describes, so a value can occasionally be off by several times what they show, above all where many bands cross near an edge, as in a supercell."}, "notes": ["Each mass is that of one parabolic band with as many electrons and the same conductivity or Seebeck coefficient.", "While one sign of carrier conducts, the coefficient depends on how the relaxation time changes with energy, and not on its length. The second set of values has scattering in proportion to the density of states, which in doped crystals missed measurements by more, nearly always falling short, and sometimes had the wrong sign.", "The highest power factor is sought among the dopings of 10¹⁷ to 10²¹ per cm³ that give the coefficient the carriers' own sign, and leave the Fermi level within 0.5 eV of the gap.", "Doping only moves the Fermi level in the static crystal's bands, which is crude at 10²¹ per cm³. Phonon drag and polarons are left out, and whether the crystal can be so doped or so heated isn't calculated.", "The remaining notes are on the crystal's structure and ground state.", "In a wide-gap oxide of Ti, V, Nb, Ta, Mo or W, the gap in r²SCAN is typically 0 to 15% below the measured edge of absorption, by our tests."], "caution": "Some of these results are doubtful; see the notes after them.", "values": {"net_doping_per_cm3": [1e+18, 1e+19, 1e+20, 1e+21], "seebeck_coefficient_microvolt_per_K": {"300 K": [-715, -517, -318, -118], "600 K": [-752, -554, -354, -150], "900 K": [-768, -570, -371, -166]}, "seebeck_coefficient_with_scattering_by_density_of_states_microvolt_per_K": {"300 K": [-724, -526, -329, -143], "600 K": [-781, -583, -384, -184], "900 K": [-798, -600, -401, -197]}, "seebeck_coefficient_by_axis_microvolt_per_K": {"a": {"300 K": [-715, -517, -318, -118], "600 K": [-752, -554, -354, -150], "900 K": [-768, -570, -371, -166]}, "c": {"300 K": [-687, -488, -289, -81], "600 K": [-715, -516, -317, -106], "900 K": [-733, -534, -335, -128]}}, "conductivity_over_relaxation_time_1e18_per_ohm_m_s": {"300 K": [0.012, 0.12, 1.2, 11], "600 K": [0.0097, 0.096, 0.96, 8.8], "900 K": [0.0083, 0.083, 0.82, 7.6]}, "conductivity_over_relaxation_time_by_axis_1e18_per_ohm_m_s": {"a": {"300 K": [0.018, 0.18, 1.8, 16], "600 K": [0.014, 0.14, 1.4, 13], "900 K": [0.012, 0.12, 1.2, 11]}, "c": {"300 K": [9.5e-05, 0.00095, 0.0093, 0.07], "600 K": [5.9e-05, 0.00059, 0.0057, 0.045], "900 K": [4.2e-05, 0.00042, 0.0042, 0.034]}}, "fermi_level_above_the_conduction_band_bottom_eV": {"300 K": [-0.17, -0.11, -0.05, 0.03], "600 K": [-0.37, -0.25, -0.13, 0.01], "900 K": [-0.58, -0.4, -0.22, -0.02]}, "conductivity_mass_in_electron_masses": {"300 K": [2.4, 2.4, 2.4, 2.7], "600 K": [2.9, 2.9, 2.9, 3.2], "900 K": [3.4, 3.4, 3.4, 3.7]}, "seebeck_mass_in_electron_masses": {"300 K": [5.6, 5.6, 5.5, 4.4], "600 K": [3.7, 3.7, 3.6, 3.0], "900 K": [2.8, 2.8, 2.8, 2.4]}, "highest_power_factor_over_relaxation_time_1e10_W_per_m_K2_s": {"300 K": 18, "600 K": 21, "900 K": 22}, "doping_at_that_power_factor_per_cm3": {"300 K": 5e+20, "600 K": 6e+20, "900 K": 7e+20}, "seebeck_coefficient_at_that_power_factor_microvolt_per_K": {"300 K": -185, "600 K": -192, "900 K": -194}, "gap_of_these_bands_eV": 3.1}, "structure": {"cell": {"a": 5.894, "c": 42.906}, "sites": [["Ba", "6c", 0, 0, 0.0884], ["Ba", "6c", 0, 0, 0.1872], ["Ba", "6c", 0, 0, 0.3639], ["Y", "6c", 0, 0, 0.2752], ["W", "3a", 0, 0, 0], ["W", "6c", 0, 0, 0.4491], ["O", "18h", 0.1531, 0.8469, 0.4186], ["O", "18h", 0.1546, 0.8454, 0.9743], ["O", "18h", 0.1579, 0.8421, 0.5302]], "relaxed_in": "r²SCAN", "starting_structure": "a guess, made by putting other elements into another crystal's structure, and relaxing or resizing it with learned potentials"}, "ground_state": {"method": "r²SCAN", "program": "dft", "energy_above_hull_meV_per_atom": 0, "magnetic_order": "none"}, "notes_on_the_results": {"notes": ["The bands have a gap of 3.10 eV, against a gap of 3.13 eV without spin–orbit coupling.", "The sums count the calculated bands' states within 1.2 eV of the band edges, with BoltzTraP2's limit on the Fermi function's argument (fd._FD_XMAX) set to 60. For the second set, our script finds the mean squared velocity at each energy in bins of 0.005 meV, on up to eight randomly shifted k-meshes.", "BoltzTraP2 interpolated the bands from 739 k-points that symmetry leaves distinct, and misses further points near the edges by about 1 meV. The crystal's lattice planes lie up to 14.3 Å apart, so each k-point near a band edge was put on a line of 16 across the zone, at right angles to those planes. As a check, the sums were repeated with lines of half as many, and with a Fourier series that is smoother from one line to the next, each time with other random shifts. That changes the given tables of Seebeck coefficients and conductivities by 1% or less, with a coefficient's size taken as at least 86 μV/K and at most 500.", "The values without an axis are for grains of all orientations side by side. It can conduct under 5% as well along c as it does at best, so the coefficient there is of little use."]}, "run_times": {"this_property": ["r²SCAN+SOC single point with band energies, 3 runs (29 atoms, 25 k-points): from 34 s (bands at 14 k-points) to 2.6 min (bands at 93 k-points) on 16 vCPUs (Intel Xeon), summing to 3.9 min.", "r²SCAN+SOC single point with band energies, 4 runs (29 atoms, 25 k-points): from 2.4 min to 12 min (both of those: bands at 162 k-points) on 16 vCPUs (Intel Xeon), summing to 27 min.", "BoltzTraP2, band interpolation and Boltzmann transport, 3 runs (29 atoms, 29 bands): from 22 s (375 irreducible k-points) to 33 s (739 irreducible k-points) on 4 vCPUs (AMD EPYC), summing to 81 s.", "Together these used 8.4 vCPU-hours."]}}